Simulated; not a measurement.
{"material": "amorphous SiO₂/largely crystalline HfO₂ with an oxide layer of 50% Be and 50% Ce", "family": "dipole layers between amorphous silica and largely crystalline hafnia", "design": {"dopant": "Be", "codopant": "Ce", "share": 50}, "added_cations_1e14_per_cm2": {"Be": 3.63, "Ce": 3.63}, "method": "Learned potentials made this structure. NEP89 quenched the two films, and PET-MAD relaxed them, and then, with every mass set to 25 u, melted the middle of the stack at 5000 K, held it at 3200 K for 4.5 ps, cooled it to 1400 K in 9 ps and then to 100 K, and relaxed it. r²SCAN at 500 eV (PAW, Γ point, dipole correction) then relaxed it for up to 12 steps, towards 0.12 eV/Å. Atoms tagged 0 stayed where the potentials put them, and those tagged 2 moved as one body. The undoped stacks' and crystalline oxides' values were calculated beforehand in the DFT code, with the same PAW files. A threshold shift is the vacuum step of a blank, which is the same stack with a layer of HfO₂, less this stack's.", "check_against_measurements": "This method missed its check: for six elements, differences between mean shifts were 0.32 V off, where 0.25 was allowed and predicting no change gives 0.44. That supports a large change's direction, and not its size. The other quantities are unchecked. No measured shift was compared for Be. No measured shift was compared for Ce.", "limits": "There is no silicon channel, gate metal or fixed charge, and the layer was put at the interface by hand. The potentials have no explicit long-range electrostatics. PET-MAD's energies favour large dipoles more than r²SCAN's do, so it probably exaggerates differences between layers. The slab's free faces can set its gap. The melt's height is fixed by an assumed volume for each oxide, which the added thickness mostly repeats.", "note": "This is one small glass. Its step scatters from glass to glass by 0.6 to 1.2 V, depending on the layer, so only the mean of many is a prediction. A state's shares are as the DFT code divides it among the atoms, and another division would give other shares.", "zero_of_the_shifts": "The blank only adds HfO₂ to HfO₂, which should shift nothing, yet its vacuum step lies 0.26 ± 0.05 V from that of the stack with no layer, for an unknown cause. So the zero of these shifts is unsure by about that much, and those from the blank were mostly more negative than the measured ones.", "threshold_shift_of_all_cells_V": {"mean": -0.338, "standard_error": 0.061, "cells": 125, "mean_from_the_stack_with_no_layer": -0.088}, "r2SCAN": {"vacuum_step_hafnia_less_silica_eV": -0.719, "slab_gap_eV": 1.182, "highest_filled_state_shares": {"O": 0.88, "Si": 0.01, "Hf": 0.01, "Ce": 0.08, "Be": 0.01}, "lowest_empty_state_shares": {"O": 0.03, "Si": 0.0, "Hf": 0.0, "Ce": 0.97, "Be": 0.0}, "threshold_shift_V": -1.204, "largest_force_left_eV_per_angstrom": 0.445, "dopants": {"Be": {"effective_coordination_number": 3.18, "oxygen_bond_angstrom": 1.583, "share_of_its_oxygens_on_Si": 0.46, "share_of_its_oxygens_on_Hf": 0.46}, "Ce": {"effective_coordination_number": 4.71, "oxygen_bond_angstrom": 2.221, "share_of_its_oxygens_on_Si": 0.55, "share_of_its_oxygens_on_Hf": 0.3}}, "Si_O_Si_bridges": 40, "oxygens_on_one_Si": 16, "O_O_bonds": 0}, "structure_from_the_learned_potentials": {"cell_angstrom": [10.5, 10.5, 29.0], "elements": "O O O O O Si O Si O O O O Si O Si O Si O Si O O O O Si O Si Si Si O Si O O O Si O Si Si O Si Si O O Si O O Si O Si O O O O O O O Si Si O O O O Si O O O O O O Si O O Si O O O O Hf O Hf Hf Hf Hf O O O O O O O Hf O O O O O O Hf O Hf Hf O O O O O O Hf O O O O Hf O Hf O O O Hf O Hf O O O O Hf O O O O O Hf Hf Hf O O Hf Hf O O Hf O Hf Hf Hf Ce Be Ce O O O Be O Ce O O O O Be O O Be O O Ce", "tags": "11101000101010011001111111101001000111111101001000110011101000000100001011211122222121222121112122121111212211212121222222112212221211111211211211111111111111111111", "positions_angstrom": [[4.82, 1.744, 10.66], [3.936, 6.658, 11.707], [7.891, 3.902, 11.769], [7.817, 4.798, 8.231], [2.356, 2.33, 16.091], [1.522, 1.25, 6.48], [5.402, 3.393, 7.974], [4.64, 0.647, 6.611], [5.507, 0.002, 13.26], [2.52, 8.545, 5.66], [4.112, 4.62, 10.01], [1.077, 5.396, 6.961], [4.531, 0.452, 9.737], [9.558, 6.74, 8.192], [8.636, 4.002, 7.075], [9.57, 0.758, 9.272], [2.673, 7.684, 11.784], [3.071, 0.876, 6.366], [10.462, 2.067, 8.834], [2.947, 9.106, 12.384], [2.156, 7.894, 10.185], [7.342, 6.518, 9.936], [3.149, 0.829, 13.767], [9.026, 5.043, 11.802], [9.759, 9.493, 12.356], [3.538, 8.892, 16.549], [6.118, 9.775, 11.932], [1.106, 8.886, 6.378], [6.647, 8.262, 12.076], [4.436, 5.568, 5.979], [0.708, 10.421, 5.917], [0.497, 2.679, 10.289], [4.964, 9.688, 5.978], [10.241, 6.297, 6.773], [1.336, 2.779, 5.875], [1.33, 5.36, 12.977], [3.888, 5.028, 11.564], [9.474, 1.542, 12.061], [4.434, 0.249, 14.507], [8.783, 0.216, 12.71], [2.398, 4.583, 12.015], [9.6, 5.216, 10.276], [2.011, 4.146, 6.507], [7.411, 0.276, 11.736], [1.316, 8.785, 8.004], [4.153, 4.334, 8.459], [1.398, 0.615, 11.628], [5.995, 3.208, 6.45], [0.04, 7.7, 5.995], [4.352, 5.691, 7.6], [0.312, 7.994, 17.932], [10.319, 4.797, 12.718], [7.597, 3.036, 6.344], [9.241, 5.176, 6.105], [3.033, 10.253, 9.493], [0.535, 1.992, 11.826], [7.755, 7.474, 11.203], [9.753, 3.099, 7.816], [8.744, 8.437, 10.332], [5.626, 4.54, 5.585], [3.855, 8.33, 7.899], [4.02, 8.399, 6.269], [4.667, 7.1, 5.533], [5.421, 1.825, 5.846], [1.115, 1.322, 8.025], [5.3, 9.748, 10.536], [2.792, 3.655, 7.86], [5.012, 0.698, 8.196], [2.661, 8.774, 8.921], [3.067, 4.83, 5.465], [5.021, 4.293, 12.446], [8.626, 5.834, 9.161], [2.244, 0.253, 19.851], [5.688, 5.524, 19.776], [2.207, 2.001, 23.534], [7.158, 2.619, 14.257], [3.968, 9.378, 19.433], [5.766, 8.288, 19.766], [7.456, 8.399, 23.107], [2.205, 5.812, 22.011], [0.456, 8.4, 23.109], [0.456, 3.148, 23.109], [7.456, 6.926, 21.719], [5.562, 0.334, 19.661], [0.455, 9.65, 21.524], [0.376, 5.48, 17.897], [0.457, 1.677, 21.719], [5.707, 7.254, 23.533], [0.457, 4.4, 21.526], [5.943, 6.838, 18.179], [9.204, 9.693, 23.48], [3.174, 10.206, 17.515], [2.48, 7.71, 16.41], [4.216, 9.276, 15.168], [9.205, 2.001, 23.532], [9.153, 2.981, 19.515], [3.957, 8.398, 23.11], [7.455, 1.676, 21.718], [5.832, 1.582, 18.033], [5.705, 5.812, 22.011], [3.716, 5.397, 17.801], [2.166, 2.966, 19.551], [2.184, 5.48, 19.864], [8.412, 6.469, 12.294], [2.206, 7.252, 23.535], [7.486, 0.302, 17.882], [5.705, 0.563, 22.008], [9.206, 7.252, 23.534], [5.736, 2.996, 19.592], [4.584, 8.298, 17.671], [3.954, 4.398, 21.528], [0.46, 9.44, 19.4], [7.455, 9.649, 21.523], [1.99, 6.72, 18.08], [3.954, 9.648, 21.526], [3.991, 2.424, 17.943], [2.203, 9.694, 23.483], [2.205, 0.563, 22.009], [0.456, 6.926, 21.72], [9.206, 0.564, 22.008], [5.706, 2.003, 23.534], [5.705, 4.444, 23.485], [7.587, 7.991, 17.894], [9.227, 5.513, 19.925], [7.456, 3.148, 23.109], [3.956, 1.676, 21.72], [7.62, 5.467, 17.926], [3.956, 6.925, 21.723], [7.454, 4.399, 21.526], [2.203, 4.443, 23.486], [7.451, 4.11, 19.426], [9.206, 5.813, 22.01], [7.498, 9.426, 19.415], [4.834, 3.815, 15.853], [9.213, 1.971, 15.957], [2.061, 1.546, 17.988], [3.905, 4.062, 19.399], [9.205, 4.442, 23.482], [9.207, 0.282, 19.845], [9.203, 1.559, 17.97], [5.706, 9.694, 23.482], [0.443, 4.108, 19.41], [9.232, 6.834, 18.378], [3.956, 3.148, 23.11], [10.414, 9.636, 10.365], [4.496, 5.164, 16.437], [7.149, 4.381, 15.686], [0.416, 2.826, 17.748], [0.369, 0.293, 17.901], [0.934, 2.593, 13.272], [3.967, 2.524, 16.061], [1.589, 5.073, 14.547], [6.276, 2.61, 12.205], [1.431, 6.927, 12.524], [5.68, 6.138, 16.283], [2.314, 8.181, 19.462], [9.2, 8.26, 19.815], [2.481, 0.041, 12.634], [4.933, 1.219, 15.764], [7.332, 2.873, 17.652], [8.184, 1.576, 14.868], [8.371, 0.244, 14.224], [9.047, 4.711, 15.422], [0.515, 3.34, 15.254]]}, "structure_after_r2SCAN": {"cell_angstrom": [10.5, 10.5, 29.0], "elements": "O O O O O Si O Si O O O O Si O Si O Si O Si O O O O Si O Si Si Si O Si O O O Si O Si Si O Si Si O O Si O O Si O Si O O O O O O O Si Si O O O O Si O O O O O O Si O O Si O O O O Hf O Hf Hf Hf Hf O O O O O O O Hf O O O O O O Hf O Hf Hf O O O O O O Hf O O O O Hf O Hf O O O Hf O Hf O O O O Hf O O O O O Hf Hf Hf O O Hf Hf O O Hf O Hf Hf Hf Ce Be Ce O O O Be O Ce O O O O Be O O Be O O Ce", "tags": "11101000101010011001111111101001000111111101001000110011101000000100001011211122222121222121112122121111212211212121222222112212221211111211211211111111111111111111", "positions_angstrom": [[4.746, 1.724, 10.6], [4.022, 6.745, 11.645], [8.073, 4.117, 11.918], [7.817, 4.798, 8.231], [1.576, 2.288, 15.627], [1.522, 1.25, 6.48], [5.402, 3.393, 7.974], [4.64, 0.647, 6.611], [5.289, -0.243, 13.2], [2.52, 8.545, 5.66], [4.138, 4.615, 10.025], [1.077, 5.396, 6.961], [4.45, 0.434, 9.692], [9.558, 6.74, 8.192], [8.636, 4.002, 7.075], [9.542, 0.773, 9.244], [2.718, 7.723, 11.704], [3.071, 0.876, 6.366], [10.462, 2.067, 8.834], [2.834, 9.241, 12.077], [2.175, 7.786, 10.106], [7.333, 6.47, 9.945], [2.976, 0.986, 13.35], [9.179, 5.28, 11.866], [9.581, 9.478, 12.185], [2.677, 8.873, 16.002], [5.938, 9.707, 11.85], [1.106, 8.886, 6.378], [6.559, 8.226, 11.979], [4.436, 5.568, 5.979], [0.708, 10.421, 5.917], [0.337, 2.768, 10.264], [4.964, 9.688, 5.978], [10.241, 6.297, 6.773], [1.336, 2.779, 5.875], [1.509, 5.465, 13.135], [3.999, 5.107, 11.582], [9.168, 1.552, 11.974], [4.07, 0.198, 14.192], [8.548, 0.148, 12.553], [2.549, 4.665, 12.156], [9.666, 5.323, 10.29], [2.011, 4.146, 6.507], [7.182, 0.252, 11.582], [1.316, 8.785, 8.004], [4.153, 4.334, 8.459], [1.085, 0.642, 11.472], [5.995, 3.208, 6.45], [0.04, 7.7, 5.995], [4.352, 5.691, 7.6], [-0.538, 7.892, 17.326], [10.426, 5.098, 12.882], [7.597, 3.036, 6.344], [9.241, 5.176, 6.105], [2.939, 10.286, 9.437], [0.239, 2.017, 11.742], [7.723, 7.566, 11.093], [9.753, 3.099, 7.816], [8.513, 8.589, 10.095], [5.626, 4.54, 5.585], [3.855, 8.33, 7.899], [4.02, 8.399, 6.269], [4.667, 7.1, 5.533], [5.421, 1.825, 5.846], [1.115, 1.322, 8.025], [5.151, 9.669, 10.44], [2.792, 3.655, 7.86], [5.012, 0.698, 8.196], [2.661, 8.774, 8.921], [3.067, 4.83, 5.465], [5.224, 4.427, 12.383], [8.626, 5.834, 9.161], [1.432, 0.177, 19.282], [4.854, 5.444, 19.178], [1.379, 1.916, 22.935], [6.64, 2.388, 13.752], [3.142, 9.276, 18.863], [4.923, 8.176, 19.129], [6.629, 8.314, 22.508], [1.377, 5.728, 21.412], [-0.371, 8.315, 22.51], [-0.371, 3.064, 22.51], [6.629, 6.841, 21.12], [4.758, 0.22, 19.08], [-0.372, 9.566, 20.926], [-0.388, 5.378, 17.197], [-0.371, 1.592, 21.12], [4.88, 7.169, 22.934], [-0.371, 4.316, 20.927], [5.038, 6.703, 17.524], [8.377, 9.608, 22.881], [2.422, 10.184, 16.983], [1.512, 7.833, 15.755], [3.554, 9.251, 14.744], [8.378, 1.916, 22.934], [8.361, 2.925, 18.985], [3.129, 8.314, 22.511], [6.628, 1.591, 21.12], [5.08, 1.501, 17.481], [4.878, 5.728, 21.412], [2.911, 5.313, 17.217], [1.39, 2.919, 19.047], [1.33, 5.45, 19.248], [8.61, 6.762, 12.18], [1.378, 7.167, 22.936], [6.729, 0.221, 17.314], [4.878, 0.478, 21.409], [8.378, 7.167, 22.935], [4.959, 2.929, 19.033], [3.564, 8.082, 17.13], [3.126, 4.314, 20.929], [-0.38, 9.327, 18.802], [6.628, 9.565, 20.924], [1.202, 6.688, 17.403], [3.127, 9.564, 20.927], [3.214, 2.363, 17.415], [1.376, 9.609, 22.884], [1.378, 0.479, 21.41], [-0.371, 6.842, 21.121], [8.379, 0.479, 21.409], [4.878, 1.918, 22.935], [4.878, 4.36, 22.886], [6.698, 7.891, 17.262], [8.416, 5.462, 19.276], [6.628, 3.063, 22.51], [3.129, 1.592, 21.121], [6.723, 5.379, 17.285], [3.128, 6.84, 21.124], [6.626, 4.315, 20.927], [1.376, 4.358, 22.887], [6.651, 4.043, 18.82], [8.379, 5.728, 21.411], [6.646, 9.308, 18.806], [4.093, 3.679, 15.327], [8.648, 2.05, 15.498], [1.285, 1.475, 17.53], [3.129, 4.004, 18.81], [8.378, 4.357, 22.883], [8.39, 0.193, 19.264], [8.421, 1.503, 17.494], [4.879, 9.609, 22.883], [-0.326, 4.1, 18.844], [8.366, 6.758, 17.706], [3.129, 3.063, 22.511], [10.317, 9.562, 10.218], [3.438, 5.073, 15.658], [6.244, 4.391, 15.056], [-0.331, 2.762, 17.288], [-0.41, 0.227, 17.351], [0.591, 2.74, 13.107], [3.202, 2.444, 15.643], [1.747, 5.124, 14.694], [6.464, 2.712, 11.717], [1.605, 7.012, 12.626], [4.733, 6.06, 15.599], [1.446, 8.124, 18.841], [8.343, 8.166, 19.167], [2.288, 0.138, 12.321], [4.403, 1.116, 15.509], [6.605, 2.784, 17.083], [7.662, 1.464, 14.508], [8.053, 0.095, 14.036], [8.224, 4.735, 14.94], [-0.184, 3.512, 15.027]]}, "run_times": ["melt and quench of 2 cells with the learned potential PET-MAD, 64 runs (164 atoms): 2,115 to 5,025 s each on 4 vCPUs (AMD EPYC, Intel Xeon).", "r²SCAN relaxation, 128 runs (164 atoms): 393 to 2,494 s each on 16 vCPUs (AMD EPYC, Intel Xeon).", "HSE06 single point, 4 runs (164 atoms): 397 to 763 s each on 16 vCPUs (AMD EPYC)."]}